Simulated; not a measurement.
{"formula": "CsCeHgTe3", "space_group": "Cmcm", "property": "orbital make-up of the electronic states", "method": {"name": "r²SCAN+rVV10, with Löwdin's projections of the states", "program": "our DFT code", "known_error": "In our tests on 61 crystals, our DFT code and VASP agreed within 0.05 eV on a centre and 1 point on a share nine times in ten, but another choice of orbitals often changes a share by 10 to 60% of itself, and typically moves a centre by 0.1 eV, or by 0.3 for an early metal's d and 0.7 for a metal's p."}, "notes": ["Our DFT code projects the states on free atoms' orbitals, made orthogonal by Löwdin's method, and our own script averages over energy, so counts and shares are approximate.", "A shell's centre is the mean energy of the middle 80% of its filled states, over all its element's atoms, and its marks are the means around their 10% and 90% points. Its count includes its share of the bonds, so a formally empty shell has one too.", "Energies are from the valence-band top, and states are counted down to −12 eV, or −17 for Cs 5p, Ce 5d, Hg 5d, Te 5s and Te 5p. A shell may have gaps between its marks, so its centre is a mean and needn't be a level. Weight in a distant band can pull a mark far out, and the centre too.", "The shares of the highest filled and the lowest empty state are means over any states that are degenerate with them. Those within 0.3 eV can differ, since a flatter band nearby can outweigh that state.", "The rest of the states lies in shells that aren't named, such as most elements' outer s, or in no orbital, as between the atoms. At the lowest empty state it is so large that the named shells are a poor description. Most metals' empty p shells aren't projected on, so their neighbours' counts and shares take in part of that weight.", "The empty d shell of Cs isn't projected on, so the other atoms' shares take in part of that weight.", "The d shell of Ce is wide enough to take in part of the neighbours' states, so its weight in the filled states can be too high.", "The remaining notes are on the crystal's structure and ground state.", "r²SCAN leaves the 4f electron of trivalent Ce at the Fermi level, which can make an insulator a metal. A partly filled 4f shell has several states in r²SCAN, and a calculation can end in one that is up to 0.1 eV per atom above the lowest.", "r²SCAN+rVV10 can choose the wrong magnetic order, or give one to a crystal that really has none."], "caution": "The crystal's structure or ground state is in some doubt; see the notes after the results.", "values": {"filled_shells": {"Cs 5p": {"electrons_per_atom": 6.0, "centre_eV": -8.97, "lower_mark_eV": -9.1, "upper_mark_eV": -8.8}, "Ce 5d": {"electrons_per_atom": 1.8, "centre_eV": null, "lower_mark_eV": null, "upper_mark_eV": -1.7}, "Ce 4f": {"electrons_per_atom": 1.3, "centre_eV": -0.18, "lower_mark_eV": -1.4, "upper_mark_eV": 0.0}, "Hg 5d": {"electrons_per_atom": 9.9, "centre_eV": -7.44, "lower_mark_eV": -7.7, "upper_mark_eV": -7.1}, "Te 5s": {"electrons_per_atom": 1.8, "centre_eV": -10.97, "lower_mark_eV": -11.5, "upper_mark_eV": -8.4}, "Te 5p": {"electrons_per_atom": 4.7, "centre_eV": -2.15, "lower_mark_eV": -4.2, "upper_mark_eV": -1.2}}, "shares_within_0.3_eV_of_the_valence_band_top_percent": {"Ce 4f": 99}, "shares_within_0.3_eV_of_the_conduction_band_bottom_percent": {"Ce 4f": 87, "Te 5p": 5, "Ce 5d": 3, "the rest": 5}, "shares_of_the_highest_filled_state_percent": {"Ce 4f": 99}, "shares_of_the_lowest_empty_state_percent": {"Te 5p": 28, "Te 5s": 11, "Ce 5d": 8, "the rest": 53}}, "structure": {"cell": {"a": 4.612, "b": 16.615, "c": 12.019}, "sites": [["Cs", "4c", 0, 0.2516, 0.25], ["Ce", "4a", 0, 0, 0], ["Hg", "4c", 0, 0.543, 0.25], ["Te", "4c", 0, 0.9343, 0.25], ["Te", "8f", 0, 0.3702, 0.5502]], "relaxed_in": "r²SCAN+rVV10", "starting_structure": "a calculated one from the Open Quantum Materials Database"}, "ground_state": {"method": "r²SCAN+rVV10", "program": "our DFT code", "energy_above_hull_meV_per_atom": 0, "magnetic_order": "antiferromagnetic"}, "notes_on_the_results": {"notes": ["Part of Ce 5d lies far down, among the s bands, which pull its lower mark down to −9.8 eV, and can pull its centre too, which comes out at −3.10 eV, so neither is given as a value.", "The highest energy at which Cs 5p holds most of the states is −8.85 eV, and the next band begins 1.20 eV above that.", "These states are calculated without spin–orbit coupling, which would split Ce 4f, Cs 5p, Hg 5d and Te 5p.", "The remaining notes are on the crystal's structure and ground state.", "Beside the open 4f shell of trivalent Ce, the gap in r²SCAN+rVV10 usually opens at the 4f levels, and one of this size was typically a third of HSE06's in our tests."]}, "run_times": {"this_property": ["Our DFT code, r²SCAN+rVV10 single point with density of states (24 atoms, 48 k-points, 245-point k-mesh for the density of states, spin-polarised): 8.8 min on 16 vCPUs (Intel Xeon)."]}}